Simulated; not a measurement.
{"series": "Ions by the loss of I from PtIₙ, in the gas", "what_changes": "the number of I ligands, n", "about": "These values are gathered from the members' own records, and the series may have further members that aren't given here. A pair of members is compared in the methods that have both. The methods disagree on it if two put it in opposite orders, each by more than any stated margin, and it's otherwise too close to tell if one is within that margin. Signs are counted likewise. A percentage is null where the mean size is within the margin. Agreement between methods doesn't show that they're right.", "quantities": [{"quantity": "the threshold at 0 K of dissociative attachment, with the electron on what is lost, in eV", "methods_and_checks": ["A threshold is the least energy that an electron has to bring for the parts at rest, with no barrier or resonance calculated, and a negative one means that the step gives out energy. Single points in PySCF, in a triple-zeta basis with diffuse functions (quadruple zeta for CCSD(T)), on ωB97X-D3(BJ) structures, with a shared spin–orbit shift and, unless the value is vertical, zero-point energy. A member may never have been made. Each ion has the lowest form that any start reached. Other isomers weren't searched for, and may lie lower. Thresholds of attachment aren't checked against measurements."], "members": [{"member": "e⁻ + PtI → Pt + I⁻", "note": "The singlet of Pt lies too close to its triplet to be sure of its spin.", "ωB97M-V": -0.42, "PBE0-D3(BJ)": -0.38, "r²SCAN-D4": -0.4, "B2GP-PLYP-D3(BJ)": -0.37, "CCSD(T)": -0.45}, {"member": "e⁻ + PtI2 → PtI + I⁻", "note": "ωB97M-V is 0.40 eV from CCSD(T) for this value, so the main value is unsure.", "ωB97M-V": -0.77, "PBE0-D3(BJ)": -0.28, "r²SCAN-D4": 0.13, "B2GP-PLYP-D3(BJ)": -0.31, "CCSD(T)": -0.37}, {"member": "e⁻ + PtI3 → PtI2 + I⁻", "ωB97M-V": -1.75, "PBE0-D3(BJ)": -1.55, "r²SCAN-D4": -1.58, "B2GP-PLYP-D3(BJ)": -1.26, "CCSD(T)": -1.65}, {"member": "e⁻ + PtI4 → PtI3 + I⁻", "ωB97M-V": -1.98, "PBE0-D3(BJ)": -1.72, "r²SCAN-D4": -1.64, "B2GP-PLYP-D3(BJ)": -1.62, "CCSD(T)": -1.99}], "agreement": {"margin": 0.05, "all methods": {"on_each_member's_sign": {"agree": 3, "disagree": 1}, "on_each_pair's_order": {"agree": 5, "disagree": 1}}, "PBE0-D3(BJ) against ωB97M-V": {"on_each_member's_sign": {"agree": 4, "disagree": 0}, "on_each_pair's_order": {"agree": 5, "disagree": 1}, "mean_difference": 0.247, "mean_absolute_difference_as_percent_of_the_mean_size": 20.1, "mean_absolute_difference_in_changes_between_members_as_percent_of_their_mean_size": 24.9}, "r²SCAN-D4 against ωB97M-V": {"on_each_member's_sign": {"agree": 3, "disagree": 1}, "on_each_pair's_order": {"agree": 5, "disagree": 1}, "mean_difference": 0.357, "mean_absolute_difference_as_percent_of_the_mean_size": 29.1, "mean_absolute_difference_in_changes_between_members_as_percent_of_their_mean_size": 49.6}, "B2GP-PLYP-D3(BJ) against ωB97M-V": {"on_each_member's_sign": {"agree": 4, "disagree": 0}, "on_each_pair's_order": {"agree": 5, "disagree": 1}, "mean_difference": 0.34, "mean_absolute_difference_as_percent_of_the_mean_size": 27.6, "mean_absolute_difference_in_changes_between_members_as_percent_of_their_mean_size": 25.1}, "CCSD(T) against ωB97M-V": {"on_each_member's_sign": {"agree": 4, "disagree": 0}, "on_each_pair's_order": {"agree": 5, "disagree": 1}, "mean_difference": 0.115, "mean_absolute_difference_as_percent_of_the_mean_size": 11.0, "mean_absolute_difference_in_changes_between_members_as_percent_of_their_mean_size": 24.7}}}, {"quantity": "the threshold at 0 K of dissociative ionisation, in eV", "methods_and_checks": ["A threshold is the least energy that an electron has to bring for the parts at rest, with no barrier or resonance calculated, and a negative one means that the step gives out energy. Single points in PySCF, in a triple-zeta basis with diffuse functions (quadruple zeta for CCSD(T)), on ωB97X-D3(BJ) structures, with a shared spin–orbit shift and, unless the value is vertical, zero-point energy. A member may never have been made. Each ion has the lowest form that any start reached. Other isomers weren't searched for, and may lie lower. The check that follows covers only the members that are marked as within it. On 16 measured thresholds of dissociative ionisation (of halomethanes, three hydrides and three carbonyls), ωB97M-V is off by a mean of 0.25 eV (2.1%), which passes the limit of 3% that was set beforehand, as do its trends."], "members": [{"member": "e⁻ + PtI → Pt⁺ + I + 2 e⁻", "note": "The spin–orbit shift, which is only rough for a transition metal's ions, is 0.32 eV for this value.", "ωB97M-V": 11.17, "PBE0-D3(BJ)": 11.57, "r²SCAN-D4": 11.79, "B2GP-PLYP-D3(BJ)": 11.46, "CCSD(T)": 11.35}, {"member": "e⁻ + PtI2 → PtI⁺ + I + 2 e⁻", "note": "ωB97M-V is 0.38 eV from CCSD(T) for this value, so the main value is unsure. The spin–orbit shift, which is only rough for a transition metal's ions, is 0.47 eV for this value.", "ωB97M-V": 10.95, "PBE0-D3(BJ)": 11.42, "r²SCAN-D4": 11.72, "B2GP-PLYP-D3(BJ)": 11.41, "CCSD(T)": 11.33}, {"member": "e⁻ + PtI3 → PtI2⁺ + I + 2 e⁻", "note": "The spin–orbit shift, which is only rough for a transition metal's ions, is 0.30 eV for this value.", "ωB97M-V": 10.44, "PBE0-D3(BJ)": 10.67, "r²SCAN-D4": 10.74, "B2GP-PLYP-D3(BJ)": 10.69, "CCSD(T)": 10.49}, {"member": "e⁻ + PtI4 → PtI3⁺ (rearranged) + I + 2 e⁻", "note": "PtI3⁺ has 1 new I–I contact at a bonding distance (2.88 Å). So this value isn't comparable with an intact ion's. The singlet of PtI3⁺ lies too close to its triplet to be sure of its spin.", "ωB97M-V": 9.62, "PBE0-D3(BJ)": 9.93, "r²SCAN-D4": 10.1, "B2GP-PLYP-D3(BJ)": 10.1, "CCSD(T)": 9.69}], "agreement": {"margin": 0.05, "all methods": {"on_each_member's_sign": {"agree": 4, "disagree": 0}, "on_each_pair's_order": {"agree": 5, "disagree": 0, "too_close_to_tell": 1}}, "PBE0-D3(BJ) against ωB97M-V": {"on_each_member's_sign": {"agree": 4, "disagree": 0}, "on_each_pair's_order": {"agree": 6, "disagree": 0}, "mean_difference": 0.353, "mean_absolute_difference_as_percent_of_the_mean_size": 3.3, "mean_absolute_difference_in_changes_between_members_as_percent_of_their_mean_size": 15.7}, "r²SCAN-D4 against ωB97M-V": {"on_each_member's_sign": {"agree": 4, "disagree": 0}, "on_each_pair's_order": {"agree": 6, "disagree": 0}, "mean_difference": 0.543, "mean_absolute_difference_as_percent_of_the_mean_size": 5.1, "mean_absolute_difference_in_changes_between_members_as_percent_of_their_mean_size": 30.0}, "B2GP-PLYP-D3(BJ) against ωB97M-V": {"on_each_member's_sign": {"agree": 4, "disagree": 0}, "on_each_pair's_order": {"agree": 5, "disagree": 0, "too_close_to_tell": 1}, "mean_difference": 0.37, "mean_absolute_difference_as_percent_of_the_mean_size": 3.5, "mean_absolute_difference_in_changes_between_members_as_percent_of_their_mean_size": 16.7}, "CCSD(T) against ωB97M-V": {"on_each_member's_sign": {"agree": 4, "disagree": 0}, "on_each_pair's_order": {"agree": 5, "disagree": 0, "too_close_to_tell": 1}, "mean_difference": 0.17, "mean_absolute_difference_as_percent_of_the_mean_size": 1.6, "mean_absolute_difference_in_changes_between_members_as_percent_of_their_mean_size": 21.3}}}, {"quantity": "the threshold at 0 K of dissociative attachment, with the electron on what remains, in eV", "methods_and_checks": ["A threshold is the least energy that an electron has to bring for the parts at rest, with no barrier or resonance calculated, and a negative one means that the step gives out energy. Single points in PySCF, in a triple-zeta basis with diffuse functions (quadruple zeta for CCSD(T)), on ωB97X-D3(BJ) structures, with a shared spin–orbit shift and, unless the value is vertical, zero-point energy. A member may never have been made. Each ion has the lowest form that any start reached. Other isomers weren't searched for, and may lie lower. Thresholds of attachment aren't checked against measurements."], "members": [{"member": "e⁻ + PtI → Pt⁻ + I", "note": "ωB97M-V is 0.40 eV from CCSD(T) for this value, so the main value is unsure. The spin–orbit shift, which is only rough for a transition metal's ions, is 0.25 eV for this value.", "ωB97M-V": 0.77, "PBE0-D3(BJ)": 0.69, "r²SCAN-D4": 0.52, "B2GP-PLYP-D3(BJ)": 0.57, "CCSD(T)": 0.37}, {"member": "e⁻ + PtI2 → PtI⁻ + I", "ωB97M-V": 0.08, "PBE0-D3(BJ)": 0.51, "r²SCAN-D4": 0.8, "B2GP-PLYP-D3(BJ)": 0.25, "CCSD(T)": 0.16}, {"member": "e⁻ + PtI3 → PtI2⁻ + I", "note": "The spin–orbit shift, which is only rough for a transition metal's ions, is 0.40 eV for this value.", "ωB97M-V": -2.6, "PBE0-D3(BJ)": -2.02, "r²SCAN-D4": -1.82, "B2GP-PLYP-D3(BJ)": -1.86, "CCSD(T)": -2.3}, {"member": "e⁻ + PtI4 → PtI3⁻ + I", "ωB97M-V": -3.18, "PBE0-D3(BJ)": -2.51, "r²SCAN-D4": -2.18, "B2GP-PLYP-D3(BJ)": -2.46, "CCSD(T)": -2.98}], "agreement": {"margin": 0.05, "all methods": {"on_each_member's_sign": {"agree": 4, "disagree": 0}, "on_each_pair's_order": {"agree": 5, "disagree": 1}}, "PBE0-D3(BJ) against ωB97M-V": {"on_each_member's_sign": {"agree": 4, "disagree": 0}, "on_each_pair's_order": {"agree": 6, "disagree": 0}, "mean_difference": 0.4, "mean_absolute_difference_as_percent_of_the_mean_size": 26.5, "mean_absolute_difference_in_changes_between_members_as_percent_of_their_mean_size": 16.5}, "r²SCAN-D4 against ωB97M-V": {"on_each_member's_sign": {"agree": 4, "disagree": 0}, "on_each_pair's_order": {"agree": 5, "disagree": 1}, "mean_difference": 0.562, "mean_absolute_difference_as_percent_of_the_mean_size": 41.5, "mean_absolute_difference_in_changes_between_members_as_percent_of_their_mean_size": 26.2}, "B2GP-PLYP-D3(BJ) against ωB97M-V": {"on_each_member's_sign": {"agree": 4, "disagree": 0}, "on_each_pair's_order": {"agree": 6, "disagree": 0}, "mean_difference": 0.358, "mean_absolute_difference_as_percent_of_the_mean_size": 27.6, "mean_absolute_difference_in_changes_between_members_as_percent_of_their_mean_size": 23.2}, "CCSD(T) against ωB97M-V": {"on_each_member's_sign": {"agree": 4, "disagree": 0}, "on_each_pair's_order": {"agree": 6, "disagree": 0}, "mean_difference": 0.045, "mean_absolute_difference_as_percent_of_the_mean_size": 14.8, "mean_absolute_difference_in_changes_between_members_as_percent_of_their_mean_size": 15.3}}}]}